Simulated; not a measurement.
{"formula": "NaGe3P3", "space_group": "Pmc2_1", "property": "an insulator's optical gap, which is its quasiparticle gap less the exciton's binding", "method": {"name": "G₀W₀ with the Wannier–Mott model, starting from the crystal as relaxed in r²SCAN", "program": "dft", "as_run": ["Optical gap by G₀W₀, with the Wannier–Mott model in place of the Bethe–Salpeter equation, in the DFT code, from r²SCAN's states on its structure from r²SCAN. Spin–orbit coupling, phonons and the ions' screening are left out."], "by_quantity": ["optical gap: G₀W₀ and the Wannier–Mott model, for the lowest exciton, which may be dark or indirect; estimated for the indirect exciton, with the direct one at 2.22 eV, and with the binding by the Wannier–Mott model"], "in_general": "The lowest singlet exciton's binding energy is taken off G₀W₀'s gap from r²SCAN, which copper can make 1 eV too low. Spin–orbit coupling, phonons and the ions' screening are left out. The result missed 45 measured optical gaps above 3 eV by 0.4 eV on average, against HSE06's 0.8. It was 0.3 eV too high in d⁰ and f⁰ oxides under 5 eV, probably partly because our basis is incomplete, and averaged 0.3 too low above 5 eV. The DFT code calculates the quasiparticle levels and solves the equation. Our own scripts extrapolate both in k-points and basis, subtract the binding from the gap, and use the Wannier–Mott formula for an exciton that is too wide.", "caveats": ["No parameter was fitted to measurement, but r²SCAN is G₀W₀'s usual start here because it came nearest to measured gaps in tests, which may have included this crystal."]}, "notes": ["Optical gap by G₀W₀, with the Wannier–Mott model in place of the Bethe–Salpeter equation, in the DFT code, from r²SCAN's states on its structure from r²SCAN. Spin–orbit coupling, phonons and the ions' screening are left out."], "caution": "Some of these results are doubtful; see the notes after them.", "values": {"optical_gap_by_G₀W₀_and_the_Wannier–Mott_model_in_eV": "1.97 (estimated for the indirect exciton, with the direct one at 2.22 eV, and with the binding by the Wannier–Mott model)", "energy_of_the_lowest_direct_exciton_by_G₀W₀_and_the_Wannier–Mott_model_in_eV": 2.22, "excess_of_the_least_direct_gap_over_the_band_gap_by_G₀W₀_before_the_exciton_in_eV": 0.25, "binding_energy_of_the_exciton_that_the_optical_gap_counts_in_eV": "0.06 (by the Wannier–Mott model)", "band_gap_by_G₀W₀_before_the_exciton_in_eV": 2.03, "is_found_to_have_a_dark_or_weak_lowest_exciton_with_no_bright_line_within_0.4_eV_(counted_as_no_if_its_brightness_isn't_calculated)": false}, "structure": {"cell": {"a": 3.63, "b": 8.412, "c": 10.444}, "sites": [["Na", "2a", 0, 0.1345, 0], ["Ge", "2a", 0, 0.2053, 0.2854], ["Ge", "2a", 0, 0.502, 0.8508], ["Ge", "2b", 0.5, 0.317, 0.5853], ["P", "2a", 0, 0.2725, 0.7209], ["P", "2b", 0.5, 0.129, 0.4226], ["P", "2b", 0.5, 0.434, 0.9875]], "relaxed_in": "r²SCAN", "starting_structure": "a measured one from the Crystallography Open Database"}, "notes_on_the_results": {"notes": ["Band gap by G₀W₀: 2.03 eV, indirect, from the zone-boundary point k = (0, 0, 0.5) to the zone-boundary point k = (0.5, 0, 0). The least direct gap is 2.28 eV, at a point near k = (0, 0, 0.44). In r²SCAN the valence-band top is at the zone-boundary point k = (0, 0.5, 0), where G₀W₀'s band is too near its own top to tell which is higher. Here k is in the reciprocal axes of the conventional cell.", "The exciton is too wide for the equation's k-meshes, so its binding there isn't settled. The Wannier–Mott model stands in, with r²SCAN's masses and an electronic permittivity of 8.75 by perturbation theory. It gives a binding energy of 0.06 eV. The exciton's brightness isn't calculated.", "Optical gap: 1.97 eV, with a numerical error of about 0.07 eV. That is an estimate of the indirect exciton's energy. Only the direct exciton is calculated, which lies at 2.22 eV, and the indirect one is taken to be bound as strongly. Light makes an indirect exciton only with a phonon, so absorption begins weakly."], "on_the_method": {"caveats": ["The exciton is too wide for the equation's k-meshes, so its binding there isn't settled. The Wannier–Mott model stands in, with r²SCAN's masses and an electronic permittivity of 8.75 by perturbation theory. It gives a binding energy of 0.06 eV.", "Optical gap: 1.97 eV, with a numerical error of about 0.07 eV. That is an estimate of the indirect exciton's energy."], "uncertainty_of_the_calculation": {"optical gap": "0.07 eV"}}}, "run_times": {"this_calculation": ["G₀W₀@r²SCAN quasiparticle energies with their ground state, 3 runs (14 atoms): from 46 s (20 k-points, 790 bands, 100 eV screening cutoff) to 3.4 min (3 k-points, 3,101 bands, 260 eV screening cutoff) on 16 vCPUs (Intel Xeon), summing to 5.4 min.", "G₀W₀@r²SCAN quasiparticle energies with their ground state, 3 runs (14 atoms, 3 k-points): from 73 s (790 bands, 100 eV screening cutoff) to 5.6 min (1,601 bands, 165 eV screening cutoff) on 4 vCPUs (Intel Xeon), summing to 9.2 min.", "r²SCAN single point with band energies, 3 runs (14 atoms): from 38 s (120 k-points, bands at 15 k-points) to 51 s (120 k-points, bands at 1 k-point) on 4 vCPUs (Intel Xeon), summing to 2.2 min.", "r²SCAN single point with band energies (14 atoms, 120 k-points, bands at 53 k-points): 24 s on 16 vCPUs (Intel Xeon).", "r²SCAN DFPT permittivity and Born charges with their ground state (14 atoms, 72 k-points, 144-point k-mesh for the field's response in a reduced basis): 4.9 min on 16 vCPUs (AMD EPYC).", "BSE@r²SCAN singlet and triplet excitons with their ground state and RPA screening, 4 runs (14 atoms, 7 valence and 6 conduction bands, 256 empty bands in the screening, 50 eV screening cutoff): from 34 s (20 k-points) to 6.0 min (108 k-points) on 16 vCPUs, summing to 12 min.", "Together these used 6.8 vCPU-hours."]}}